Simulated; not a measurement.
{"formula": "ScSbSe3", "space_group": "R3m", "property": "point defect", "of": {"defect": "F on Se's site", "site": ["Se", "3a", 0, 0, 0.38]}, "method": {"name": "HSE06 supercell at one k-point, with the atoms held where r²SCAN+rVV10 left them after a search in PBEsol, and corrected for its size", "program": "VASP 6.6.1, with our DFT code for the band gap and the permittivities, our DFT code for the step to the valence-band top, and pydefect 0.10.1 for the correction", "known_error": "Twenty donors' levels were 0.13 eV from measured ones on average, but the eight deeper than 0.1 eV were 0.3 off and the worst 1.2. Any check of this hybrid's levels against measurement, here or in the notes, used r²SCAN's step from the supercell's highest filled level to the valence-band top. None was repeated with the hybrid's own step, which is used here. That step is calculated in our DFT code, and is taken to be the same in VASP."}, "notes": ["Charges from +1 to −1 were calculated, in a supercell of 50 atoms whose images lie 10.4 Å apart. There, at one mean-value k-point, away from Γ, VASP relaxed 13 defect structures with PBEsol, and then, with r²SCAN+rVV10, the best at each charge that the defect held. A relaxation stops, often at its first step in the second functional, once it is predicted to gain under 4 meV more in the first or 8 meV in the second, and that gain is counted. One that runs out of steps may have up to 50 meV left. The size correction (after Kumagai and Oba) uses a static permittivity of 12 to 53 by axis. Of three sites it is on the one that is lowest at a charge of +1, by 0.66 and 1.18 eV in PBEsol. Its other charges were started only there, and on another site its levels may differ.", "Only the nearest neighbours are listed, so longer bonds may be left out.", "The remaining notes are on the crystal's structure and ground state.", "Without spin–orbit coupling, a narrow gap in r²SCAN+rVV10 of a compound of Sb, Te, Hg or Tl can be too wide as well as too narrow.", "With spin–orbit coupling a gap in r²SCAN+rVV10 is usually too narrow, so it needn't be nearer the real one than the gap without."], "structure": {"cell": {"a": 3.935, "c": 28.501}, "sites": [["Sc", "3a", 0, 0, 0], ["Sb", "3a", 0, 0, 0.2031], ["Se", "3a", 0, 0, 0.38], ["Se", "3a", 0, 0, 0.6077], ["Se", "3a", 0, 0, 0.8157]], "relaxed_in": "r²SCAN+rVV10", "starting_structure": "a calculated one, made by putting other elements into a structure from the Materials Project or the Crystallography Open Database and relaxing it with the learned potential PET-OMat"}, "values": {"host_band_gap_eV": 1.24, "stable_charges": [1, -1], "transition_levels": [{"charges": "+1/-1", "above_valence_band_eV": 0.78, "below_conduction_band_eV": 0.45}]}, "ground_state": {"method": "r²SCAN+rVV10", "program": "our DFT code", "energy_above_hull_meV_per_atom": 41, "magnetic_order": "none"}, "notes_on_the_results": {"notes": ["VASP then ran HSE06 on two of the defect's structures and on the perfect cell, with the atoms held. Those are the states that were stable in r²SCAN or might become so, and the hybrid hasn't tested any other charge. The valence-band top is the perfect cell's highest level, moved by HSE06's own step from its k-point to the true top, and the gap of 1.2 eV is HSE06's by our DFT code. These values leave out spin–orbit coupling, which narrows the ground state's gap by 0.26 eV. The step from the perfect cell's highest filled level to the valence-band top is 0.33 eV, by two HSE06 runs in our DFT code on r²SCAN+rVV10's structures: the perfect supercell at its one k-point, and the crystal's own cell on a k-mesh. Having only one k-point shifts that level, usually downwards through the exact exchange, and counting the step from it cancels that error.", "As the Fermi level rises through the gap, the defect's charge goes from +1 to −1. (+1/−1) lies 0.78 eV above the valence-band top and 0.45 eV below the conduction-band bottom. It takes more than one electron at once (negative U), and there the charge 0 lies 0.44 eV higher by a hydrogen-like estimate.", "Counting from the valence-band top, the study from r²SCAN+rVV10's energies, in the same gap, has (+1/−1) at 0.75 eV.", "At a charge of +1, it has 3 Sc at 2.27 to 2.30 Å, where Se had 3 Sc at 2.63 Å, and lies 0.8 Å off the site. At a charge of −1, it has 2 Sc at 2.09 Å, where Se had 3 Sc at 2.63 Å (of which 1 Sc is now 3.31 Å away), and lies 0.8 Å off the site.", "The remaining notes are on the crystal's structure and ground state.", "Another structure of this formula, one from Alexandria in space group P2_1/m, lies 14 meV per atom below the crystal."]}, "run_times": {"this_property": ["Our DFT code, r²SCAN single point, 2 runs (5 atoms): 6 s (100 k-points) and 7 s (392 k-points) on 4 vCPUs (AMD EPYC).", "Our DFT code, r²SCAN single point with band energies, 4 runs (5 atoms, 100 k-points): from 7 s (bands at 60 k-points) to 9 s (bands at 19 k-points) on 4 vCPUs (AMD EPYC), summing to 31 s.", "Our DFT code, HSE06 single point with band energies (5 atoms, 121 k-points, bands at 3 k-points): 56 s on 16 vCPUs (AMD EPYC).", "Our DFT code, r²SCAN single point with band energies (5 atoms, 169 k-points, bands at 4 k-points): 7 s on 4 vCPUs (AMD EPYC).", "Our DFT code, r²SCAN DFPT Γ-point phonons, permittivity and Born charges with their ground state (5 atoms, 242 k-points, further k-points of its own for the field's response): 38 s on 16 vCPUs (AMD EPYC).", "pydefect, finite-size charge corrections, 14 runs: 2 s each on 4 vCPUs (Intel Xeon), summing to 28 s.", "Our DFT code, HSE06 single point of the perfect supercell for the step to the valence-band top (50 atoms, 1 k-point): 34 s on 16 vCPUs (Intel Xeon).", "Our DFT code, HSE06 single point with band edges for the step to the valence-band top (5 atoms, 192 k-points): 10 s on 16 vCPUs (Intel Xeon).", "Its runs, timed or not, include those on the perfect crystal, and the semilocal search for the defect's structures."]}}